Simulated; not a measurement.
{"formula": "SrAg9Bi2", "space_group": "R-3m", "property": "Bader charges", "method": {"name": "r²SCAN, with Bader's analysis of the density", "program": "our DFT code", "known_error": "In our tests on over 100 crystals, our DFT code's and VASP's mean charges of an element differed by 0.01 e in the median, and by about 0.3 e at most, in perchlorates, where our DFT code's match a calculation with all the electrons."}, "notes": ["Sites are numbered by element in the order of the structure's list, and are given only where an element's atoms differ by 0.05 e or more.", "A Bader charge is not an oxidation state: in a salt it's usually smaller, and in an alloy it also counts how the atoms share the space.", "Our own script averages the atoms' charges, and gives any maximum of the density on a bond between two like atoms of a non-metal or metalloid to those atoms.", "Electrons between the atoms, as in an electride, count as an atom's unless the density has a maximum there.", "The values leave out spin–orbit coupling."], "values": {"mean_charges_e": {"Sr": 1.45, "Ag": -0.17, "Bi": 0.06}, "charges_of_unlike_sites_e": {"Ag1": -0.08, "Ag2": -0.27, "Ag3": -0.16}, "mean_basin_volumes_Å3": {"Sr": 19.7, "Ag": 20.0, "Bi": 28.7}}, "structure": {"cell": {"a": 5.715, "c": 27.295}, "sites": [["Sr", "3a", 0, 0, 0], ["Ag", "3b", 0, 0, 0.5], ["Ag", "6c", 0, 0, 0.3337], ["Ag", "18h", 0.1651, 0.8349, 0.2494], ["Bi", "6c", 0, 0, 0.1433]], "relaxed_in": "r²SCAN", "starting_structure": "a calculated one from the Alexandria database"}, "ground_state": {"method": "r²SCAN", "program": "our DFT code", "energy_above_hull_meV_per_atom": 106, "magnetic_order": "none"}, "run_times": {"this_property": ["Our DFT code, r²SCAN single point with Bader charges (12 atoms, 392 k-points): 58 s on 4 vCPUs (Intel Xeon)."]}}